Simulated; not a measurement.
{"formula": "ZrTaGa", "space_group": "Fmmm", "property": "relaxed structure and formation energy", "method": {"name": "r²SCAN", "program": "dft", "known_error": "On alloys and other crystals with few anions or none in our tests, it missed measured formation enthalpies by 0.05 eV per atom and volumes by 1.5% on average. Its competing phases and elements may have used any of our builds. Put on one zero, their energies agreed within 0.13 meV per atom in nine of ten, but about one magnetic run in fifty ended in another state."}, "notes": ["A learned potential took the relaxation's first steps, and DFT finished it. No distortion of lower symmetry was looked for, except any that an order of spins or orbitals brings, so the crystal may be unstable against one.", "The values with spin–orbit coupling rest on a further run, with no atom moved. All the others leave it out.", "The hull is built from a list of measured and predicted phases of these elements, in the same method. Most of those were relaxed by a learned potential and then loosely by DFT, which in a few left the potential's cell as it was.", "In our tests the cohesive energies of 22 transition metals missed by 0.4 eV per atom on average, and a compound carries its elements' errors in proportion.", "The states at the Fermi level are averaged over about 0.1 eV.", "The formation energy is relative to ω-Zr (lower in r²SCAN than its usual form), bcc Ta and α-Ga.", "Our list of phases has no other structure of this formula, so none was compared."], "values": {"formation_energy_eV_per_atom": -0.435, "energy_above_hull_meV_per_atom": 51, "cohesive_energy_eV_per_atom": 5.93, "band_gap_eV": 0.0, "states_at_fermi_level_per_eV_per_atom": 0.42, "unenhanced_sommerfeld_coefficient_mJ_per_K2_per_mol_of_atoms": 0.99, "density_g_per_cm3": 10.36, "volume_Å3_per_atom": 18.27, "magnetic_order": "none", "formation_energy_with_spin_orbit_eV_per_atom": -0.435, "band_gap_with_spin_orbit_eV": 0.0, "states_at_fermi_level_with_spin_orbit_per_eV_per_atom": 0.42, "dimensions_of_bonding": 3, "is_polar": false, "nearest_neighbours_Å": {"Ga–Ga": 2.62, "Ta–Ga": 2.76, "Zr–Zr": 2.79}, "neighbours": {"Zr": "3 Zr (1 at 2.79 and 2 at 3.13 Å), 4 Ga at 2.80 Å and 8 Ta (4 at 3.29, 2 at 3.42 and 2 at 3.52 Å)", "Ta": "4 Ga at 2.76 Å, 3 Ta (1 at 2.83 and 2 at 3.18 Å) and 8 Zr (4 at 3.29, 2 at 3.42 and 2 at 3.52 Å)", "Ga": "2 Ga at 2.62 Å, 4 Ta at 2.76 Å and 4 Zr at 2.80 Å"}, "lowest_mixture_of_other_formulas": [{"formula": "ZrGa", "space_group": "I4_1/amd", "share_of_atoms": 0.667, "formation_energy_eV_per_atom": -0.724, "structure_is_from": "the Materials Project"}, {"formula": "Ta", "space_group": "P-42_1m", "share_of_atoms": 0.333, "formation_energy_eV_per_atom": -0.01, "lies_below_the_elements_reference": true, "structure_is_from": "the Materials Project"}], "energy_above_that_mixture_meV_per_atom": 51}, "structure": {"cell": {"a": 5.24, "b": 9.009, "c": 9.29}, "sites": [["Zr", "8h", 0, 0.1549, 0], ["Ta", "8i", 0, 0, 0.3475], ["Ga", "8f", 0.25, 0.25, 0.25]], "relaxed_in": "r²SCAN", "before_relaxation": {"source": "a calculated one from the Open Quantum Materials Database", "space_group": "Fmmm", "cell": {"a": 5.261, "b": 9.056, "c": 9.307}, "sites": [["Zr", "8h", 0, 0.155, 0], ["Ta", "8i", 0, 0, 0.3477], ["Ga", "8f", 0.25, 0.25, 0.25]]}}, "notes_on_the_results": {"notes": ["No lower state came from starting with parallel spins."]}, "run_times": {"relaxation_and_ground_state": ["The learned potential PET-MAD, first guess at the structure, which DFT may not use (6 atoms): 9 s on 4 vCPUs (Intel Xeon).", "r²SCAN single point, 5 runs (6 atoms): from 7 s (288 k-points, light settings) to 25 s (864 k-points) on 4 vCPUs (Intel Xeon), summing to 83 s.", "r²SCAN relaxation (6 atoms, 7×7×7 k-mesh, 6 steps): 18 s on 4 vCPUs (Intel Xeon).", "r²SCAN single point with band energies (6 atoms, 432 k-points, bands at 313 k-points): 6 s on 16 vCPUs (AMD EPYC).", "r²SCAN single point with density of states (6 atoms, 6×6×6 k-mesh, 12×12×12 k-mesh for the density of states): 22 s on 4 vCPUs (Intel Xeon).", "r²SCAN+SOC single point with density of states (6 atoms, 6×6×6 k-mesh, 12×12×12 k-mesh for the density of states): 12 s on 16 vCPUs (AMD EPYC).", "Together these used 14 vCPU-minutes."]}}